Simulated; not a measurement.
{"formula": "GaSnS2", "space_group": "I4/mcm", "property": "orbital make-up of the electronic states", "method": {"name": "r²SCAN, with Löwdin's projections of the states", "program": "our DFT code", "known_error": "In our tests on 61 crystals, our DFT code and VASP agreed within 0.05 eV on a centre and 1 point on a share nine times in ten, but another choice of orbitals often changes a share by 10 to 60% of itself, and typically moves a centre by 0.1 eV, or by 0.3 for an early metal's d and 0.7 for a metal's p."}, "notes": ["Our DFT code projects the states on free atoms' orbitals, made orthogonal by Löwdin's method, and our own script averages over energy, so counts and shares are approximate.", "A shell's centre is the mean energy of the middle 80% of its filled states, over all its element's atoms, and its marks are the means around their 10% and 90% points. Its count includes its share of the bonds, so a formally empty shell has one too.", "Energies are from the Fermi level, and states are counted down to −17 eV. A shell may have gaps between its marks, so its centre is a mean and needn't be a level. Weight in a distant band can pull a mark far out, and the centre too.", "Densities of states are of both spins, and are converged to about 5%, except beside narrow peaks and in dips. Those at the Fermi level are averaged over about 0.1 eV, so beside a steep edge they take in its tail.", "The rest of the states lies in shells that aren't named, such as most elements' outer s, or in no orbital, as between the atoms.", "These states are calculated without spin–orbit coupling, which would split Sn 5p."], "structure": {"cell": {"a": 7.84, "c": 6.265}, "sites": [["Ga", "4b", 0, 0.5, 0.25], ["Sn", "4c", 0, 0, 0], ["S", "8h", 0.1539, 0.6539, 0]], "relaxed_in": "r²SCAN", "starting_structure": "a calculated one from the Alexandria database"}, "values": {"filled_shells": {"Ga 4s": {"electrons_per_atom": 1.0, "centre_eV": -9.44, "lower_mark_eV": -15.9, "upper_mark_eV": -6.0}, "Ga 4p": {"electrons_per_atom": 1.6, "centre_eV": null, "lower_mark_eV": null, "upper_mark_eV": -4.3}, "Sn 5s": {"electrons_per_atom": 1.8, "centre_eV": -7.25, "lower_mark_eV": -9.5, "upper_mark_eV": -2.2}, "Sn 5p": {"electrons_per_atom": 1.9, "centre_eV": -4.34, "lower_mark_eV": null, "upper_mark_eV": -0.7}, "S 3p": {"electrons_per_atom": 4.5, "centre_eV": -5.14, "lower_mark_eV": -8.1, "upper_mark_eV": -3.4}}, "states_at_the_fermi_level_per_eV_per_atom": 0.26, "mean_states_per_eV_per_atom_in_ranges_from_the_fermi_level": {"−1.5 to 0 eV": 0.098, "−0.3 to 0 eV": 0.19, "0 to 0.3 eV": 0.45, "0 to 1.5 eV": 0.54}, "shares_at_the_fermi_level_percent": {"Sn 5p": 56, "S 3p": 11, "Ga 4s": 9, "Sn 5s": 5, "Ga 4p": 5, "the rest": 14}, "states_at_the_fermi_level_per_eV_per_atom_of_its_element": {"Ga 4s": 0.093, "Ga 4p": 0.05, "Sn 5s": 0.052, "Sn 5p": 0.58, "S 3p": 0.057}}, "ground_state": {"method": "r²SCAN", "program": "our DFT code", "energy_above_hull_meV_per_atom": 116, "magnetic_order": "none"}, "notes_on_the_results": {"notes": ["Part of Ga 4p lies far down, among the s bands, which pull its lower mark down to −15.2 eV, and can pull its centre too, which comes out at −8.48 eV, so neither is given as a value.", "Part of Sn 5p lies far down, among the s bands, which pull its lower mark down to −10.0 eV, so that isn't given as a value.", "Within 1.5 eV of the Fermi level the density of states, per eV and atom and averaged over about 0.1 eV, is highest (0.66) at the upper end of that range. Within 1.5 eV of the Fermi level it is lowest (0.062) at −0.65 eV."]}, "run_times": {"this_property": ["Our DFT code, r²SCAN single point with density of states (8 atoms, 7×7×7 k-mesh, 14×14×14 k-mesh for the density of states): 15 s on 16 vCPUs (AMD EPYC)."]}}